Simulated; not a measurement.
{"formula": "ScAg3", "space_group": "Pm-3n", "property": "plasma frequency and Fermi velocity", "method": {"name": "r²SCAN", "program": "The DFT code and BoltzTraP2 26.3.1", "known_error": "In our tests on 28 metals, its plasma frequencies missed the measured ones by 13% in the median and were mostly too high, most of all in the magnets Fe and FeSn, at 1.7 and 2.6 times the measured."}, "notes": ["BoltzTraP2 interpolated the bands from 70 irreducible k-points. The sums over the Fermi surface are at 300 K, without spin–orbit coupling. The plasma frequency is Drude's, unscreened. All electrons are taken to have one mean free path λ, which isn't calculated. Correlations that make electrons heavier are left out."], "values": {"plasma_frequency_eV": 2.6, "rms_fermi_velocity_1e5_m_per_s": 8.67, "resistivity_times_mean_free_path_1e-16_ohm_m2": 63.6}, "structure": {"cell": {"a": 5.258}, "sites": [["Sc", "2a", 0, 0, 0], ["Ag", "6c", 0.25, 0, 0.5]], "relaxed_in": "r²SCAN", "starting_structure": "a calculated one from the Alexandria database"}, "ground_state": {"method": "r²SCAN", "program": "dft", "energy_above_hull_meV_per_atom": 37, "magnetic_order": "none"}, "notes_on_the_results": {"notes": ["On their own k-mesh, these sums have 0.062 states per eV and atom at the Fermi level.", "The remaining notes are on the crystal's structure and ground state.", "Another structure of this formula, one from OQMD in space group Pmmn, lies 19 meV per atom below the crystal."]}, "run_times": {"this_property": ["r²SCAN single point with band energies, 2 runs (8 atoms, 500 k-points): 12 s (bands at 28 k-points) and 16 s (bands at 70 k-points) on 4 vCPUs (Intel Xeon).", "r²SCAN single point with band energies (8 atoms, 500 k-points, bands at 320 k-points): 8 s on 16 vCPUs (AMD EPYC).", "BoltzTraP2, band interpolation and Boltzmann transport, 2 runs (8 atoms, 4 bands): 6 s (28 irreducible k-points) and 6 s (70 irreducible k-points) on 4 vCPUs (AMD EPYC).", "Together these used 4.8 vCPU-minutes."]}}